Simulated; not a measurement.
{"kind": "the pinning of a ferroelectric domain wall by a point defect", "material": "BaTiO₃", "phase": "the tetragonal perovskite (P4mm), whose non-polar parent is cubic", "condition": "a bulk crystal with a and b held at SrTiO₃'s measured lattice constant (doi:10.1007/s002690000103) and c relaxed, as in an epitaxial film", "wall": "180° wall on (100)", "defect": "Bi in place of Ba, with a charge of +1", "site": "at (0, 0, 0) of the non-polar parent's cell", "method": "Plane-wave PAW DFT at 0 K, with no applied field and no zero-point energy, in our DFT code, whose builds are named with the runs below. The main method is r²SCAN+rVV10, on whose forces the structures were relaxed. The periodic cell has 180 sites and two walls, and is 35 Å long. Its vectors are held at the clean cell's, midway through a step. The defect repeats every 7.8 Å along the wall, one to 65 Å², and every energy is for that area. A uniform background balances its charge, with no correction. Its images make a charged sheet, whose field can attract a wall that is more polarisable than a domain. One wall was put at 4 places, 3.9 Å apart. At each, the defect began on its own site, wherever the switching had carried that, and its diffusion wasn't searched. Deep in a domain the defect lies 11.7 Å or more from either wall. Each time DFT relaxed it, the learned potential PET-MAD then relaxed 11 shaken copies, and DFT tried the lowest other forms that it found, and those from the wall's other places, if any. A wall's stated distance leaves out any slide or lean of under a fifth of a step. At its lowest place, the host's moves and any empty site count from a clean cell whose wall lies only about there, which can shift them by 0.1 Å or more. A climbing elastic band joins each place to the next. It began on the clean wall's path, and on another too where PET-MAD found a lower one from other orders of the moving rows. The wall was held flat, so that all the rows of atoms in one plane reverse together, and PET-MAD proposed the band's steps. A wall that moves row by row meets lower barriers. The values in r²SCAN, PBEsol, LDA and HSE06 are single points on the main method's structures, which tend to agree better than separate relaxations would. In one test such points' barriers in the LDA and HSE06 changed by 15 mJ/m² with the cell's length, or about a fifth of a typical 180° wall's. Our DFT code's energies are on a shifted 3×3×1 k-mesh, where the relaxations and the images of the bands had 2×2×1, at a cutoff of 540 eV (510 in HSE06). Its search for lower electronic states was on for each of those points, which were closed shells, without spin.", "numerical_checks": "For 55 cases in AlN, GaN and ZnO, a cell of 1.5 or 2 times the area, with longer columns, changed 54 bindings by 0.012 eV on average (7% of their mean size, and 0.15 eV at most, though some under 0.04 eV rose by half or more), and one by 0.22 eV, or 46% (GaN's N vacancy with a charge of +3, which took another form in the wider cell). But the barrier through the defect, less the clean wall's, fell in 46 of the 47 that have one, on average by about 100% of its mean size, and in nine enough to change its sign. For three defects in PbTiO₃, at 2.25 times the area, those two changes were 27% and 87%. For six at HfO₂'s Pbca wall, at twice the area, they were 7% and 104%, and for a charged vacancy the second changed sign. At another of HfO₂'s (010) walls three bindings fell by 8 to 38%, most for a charged vacancy that had held the wall partway through a step. So barriers, and such bindings, hold only for the cell that is named. Other walls of fluorites, and the niobates, hadn't been compared so. In 16 cases VASP's bindings on the same structures differed by 4% on average. Three times as many shaken copies changed none of 15 defects in AlN, HfO₂ and PbTiO₃ by over 1 meV, but shakes can miss a lower form altogether. Only fluorites can have had such starts, and the method says if they did. ", "series": ["The 180° wall on (100), in BaTiO₃, a bulk crystal with a and b held at SrTiO₃'s measured lattice constant (doi:10.1007/s002690000103) and c relaxed, as in an epitaxial film, with a defect at (0, 0, 0) of the non-polar parent's cell, in a supercell of 180 sites, changing the defect"], "lab_check": "No measured barrier or binding energy was found, nor any directly measured wall energy, so those are unchecked. The check on walls' widths was missed. In the main method PbTiO₃'s 90° wall has a width 2ξ of 3.5 Å, against 10 to 15 Å imaged at room temperature (65 to 77% less), and its energy of 70 mJ/m² is 40% above an estimate from those images (both as quoted in arXiv:cond-mat/0109257). Its 180° wall on SrTiO₃'s lattice goes from −90% to +90% in 1.4 cells, against 2 to 3 (arXiv:2209.01912). BaTiO₃'s 90° wall couldn't be compared, since its unstrained tetragonal phase is unstable at 0 K. PbTiO₃'s c/a is 1.086 in the main method and 1.167 in plain r²SCAN, against 1.064 at room temperature (2 and 10% more; doi:10.1107/S2052520616005114). Fe paired with an oxygen vacancy pins walls more than Nb does, as the hardening of PZT suggests (PMC5458888).", "frame": "The wall lies in the xy plane, with the domain A above it and B below, and a step moves it upwards, so that B grows. From the non-polar parent, A's cations are shifted against its anions towards +x, and B's towards −x, and at a 90° wall both towards +z as well. A row is a line of atoms along x.", "meanings": "The binding energy is how far the lowest of the wall's places lies below the defect deep in the domain that it prefers. It's about zero or negative for a defect that repels the wall. The highest climb is the largest rise from any place to a later one as the wall passes, where steps beyond those calculated are taken to have the clean barrier.", "binding_energy_eV": {"r²SCAN+rVV10": 0.001, "r²SCAN": 0.001, "PBEsol": 0.001, "LDA": 0.001, "HSE06": 0.002}, "energy_deep_in_B_less_that_deep_in_A_eV": {"r²SCAN+rVV10": 0.0, "r²SCAN": 0.0, "PBEsol": 0.0, "LDA": 0.0, "HSE06": 0.0}, "clean_wall's_barrier_eV": {"r²SCAN+rVV10": 0.321, "r²SCAN": 0.337, "PBEsol": 0.335, "LDA": 0.378, "HSE06": 0.435}, "barrier_of_the_step_through_the_defect_upwards_and_downwards_eV": {"r²SCAN+rVV10": [0.145, 0.528], "r²SCAN": [0.153, 0.54], "PBEsol": [0.152, 0.507], "LDA": [0.181, 0.553], "HSE06": [0.202, 0.613]}, "highest_climb_to_pass_the_defect_upwards_and_downwards_eV": {"r²SCAN+rVV10": [0.537, 0.537], "r²SCAN": [0.556, 0.556], "PBEsol": [0.533, 0.534], "LDA": [0.586, 0.588], "HSE06": [0.664, 0.665]}, "agreement": "Every method puts the defect's binding energy to the wall within 0.02 of zero. The methods disagree on the sign of the barrier of the step through the defect, as the mean of its two directions, less the clean wall's, and span 156% of the largest value. The methods agree on the sign of the highest climb to pass the defect, in the harder direction, less the clean wall's barrier, and span 13% of the largest value.", "as_the_wall_passes": {"states": ["defect deep in A", "wall 3.9 Å below the defect", "top of band 1", "wall 0.0 Å above the defect", "top of band 2", "wall 3.9 Å above the defect", "top of band 3", "wall 7.8 Å above the defect", "defect deep in B"], "energies_eV": {"r²SCAN+rVV10": [0.0, 0.002, 0.537, 0.384, 0.529, 0.001, 0.319, -0.001, 0.0], "r²SCAN": [0.0, 0.001, 0.556, 0.389, 0.542, 0.001, 0.334, -0.001, 0.0], "PBEsol": [0.0, 0.002, 0.533, 0.357, 0.509, 0.002, 0.332, -0.001, 0.0], "LDA": [0.0, 0.001, 0.586, 0.373, 0.554, 0.001, 0.375, -0.001, 0.0], "HSE06": [0.0, -0.001, 0.663, 0.412, 0.614, 0.001, 0.429, -0.002, 0.0]}}, "in_r²SCAN+rVV10": {"clean_wall_energy_mJ_per_m2": 18, "single_domain": {"lattice_Å": {"a": 3.905, "c": 4.159}, "tensile_stress_GPa": {"a": -4.9, "c": 0.0}, "change_of_polarisation_as_the_wall_passes_by_Berry_phases_µC_per_cm2": 86.8}, "deep_in_A": {"Bi in place of Ba": {"distances_to_the_nearest_counter_ions_Å": [2.28, 2.28, 2.3, 2.3, 2.8, 2.8], "Bader_charge": 1.96}, "furthest_move_of_a_host_atom": "O, by 0.17 Å"}, "deep_in_B": {"Bi in place of Ba": {"distances_to_the_nearest_counter_ions_Å": [2.28, 2.28, 2.3, 2.3, 2.8, 2.8], "Bader_charge": 1.96}, "furthest_move_of_a_host_atom": "O, by 0.17 Å"}, "at_the_lowest_of_the_wall's_places": {"Bi in place of Ba": {"distances_to_the_nearest_counter_ions_Å": [2.28, 2.28, 2.3, 2.3, 2.79, 2.8], "Bader_charge": 1.96}, "furthest_move_of_a_host_atom": "O, by 0.17 Å"}}, "from_the_last_filled_level_to_the_first_empty_one_on_the_k-mesh_deep_in_A_deep_in_B_and_at_the_lowest_place_eV": {"r²SCAN+rVV10": [2.51, 2.51, 2.51], "HSE06": [3.62, 3.62, 3.62], "with_the_walls_and_no_defect": {"r²SCAN+rVV10": 2.52, "HSE06": 3.63}}, "structure_in_r²SCAN+rVV10": {"about": "The atoms within 3.9 Å of the defect at the lowest of the wall's places, in Å from it.", "atoms": ["Bi 0.000 0.000 0.000", "O -1.347 -1.841 -0.001", "O -1.347 1.844 -0.001", "O -1.360 0.002 1.854", "O -1.358 0.002 -1.856", "O 0.668 -1.919 1.919", "O 0.670 -1.920 -1.921", "O 0.669 1.923 1.919", "O 0.671 1.924 -1.922", "Ti -1.632 -1.987 -2.005", "Ti -1.632 1.987 -2.004", "Ti -1.635 -1.987 2.003", "Ti -1.635 1.987 2.003", "O 2.725 0.002 1.963", "O 2.727 0.002 -1.965", "O 2.732 -1.969 -0.001", "O 2.733 1.973 -0.001", "Ti 2.483 1.926 1.924", "Ti 2.483 -1.926 1.924", "Ti 2.485 -1.926 -1.926", "Ti 2.485 1.926 -1.926", "Ba -3.696 0.000 -0.001"]}, "notes_on_the_results": {"doubts": ["Deep in A the defect shifted 1 of the rows beside it by over a third of a reversal.", "Deep in B the defect shifted 1 of the rows beside it by over a third of a reversal."]}, "run_times": ["r²SCAN+rVV10 relaxation of the unit cell in our DFT code, with starts or steps proposed by the learned potential PET-MAD, and its Berry phases, 2 runs (5 atoms): 30 to 33 s each on 8 vCPUs (AMD EPYC).", "r²SCAN+rVV10 relaxations and elastic bands of a clean wall in our DFT code, with starts or steps proposed by the learned potential PET-MAD (45 atoms): 736 s on 8 vCPUs (AMD EPYC).", "r²SCAN+rVV10 single points in our DFT code, with a search for lower electronic states (45 atoms): 212 s on 8 vCPUs (AMD EPYC).", "r²SCAN+rVV10 relaxations and elastic bands of the clean wall in the defect's cell, in our DFT code, with starts or steps proposed by the learned potential PET-MAD (180 atoms): 3,442 s on 16 vCPUs (AMD EPYC).", "r²SCAN+rVV10 relaxations of the defect with the wall at one place, in our DFT code, with starts or steps proposed by the learned potential PET-MAD, 6 runs (180 atoms): 356 to 780 s each on 16 vCPUs (Intel Xeon).", "r²SCAN+rVV10 relaxations in our DFT code, where the defect's forms at the wall's places differed, from each other's (180 atoms): 656 s on 16 vCPUs (AMD EPYC).", "r²SCAN+rVV10 elastic bands of one step of the wall, in our DFT code, with starts or steps proposed by the learned potential PET-MAD, 3 runs (180 atoms): 645 to 2,400 s each on 16 vCPUs (AMD EPYC, Intel Xeon).", "r²SCAN+rVV10 elastic band in our DFT code, repeated with more images, with starts or steps proposed by the learned potential PET-MAD (180 atoms): 2,052 s on 16 vCPUs (AMD EPYC).", "r²SCAN+rVV10 single points in our DFT code, with a search for lower electronic states, 2 runs (180 atoms): 2,652 to 4,154 s each on 16 vCPUs (Intel Xeon, Intel Xeon 6975P-C).", "r²SCAN single points in our DFT code, with a search for lower electronic states, 2 runs (180 atoms): 2,576 to 3,595 s each on 16 vCPUs (Intel Xeon, Intel Xeon 6975P-C).", "PBEsol single points in our DFT code, with a search for lower electronic states, 2 runs (180 atoms): 920 to 1,127 s each on 16 vCPUs (Intel Xeon, Intel Xeon 6975P-C).", "LDA single points in our DFT code, with a search for lower electronic states, 2 runs (180 atoms): 327 to 1,162 s each on 16 vCPUs (AMD EPYC, AMD EPYC 9755).", "HSE06 single points in our DFT code, with a search for lower electronic states, 2 runs (180 atoms): 205 to 359 s each on one H100."]}